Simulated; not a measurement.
{"material": "Mo(110) on LiNbO₃(11−20) (lithium niobate structure)", "family": "metal films on oxides and halides", "design": {"metal": "Mo(110)", "substrate": "LiNbO3(11-20)"}, "interface": "Mo(110) on LiNbO₃(11−20) (lithium niobate structure)", "metal_structure": "bcc", "model": "A clean film on a clean face, at 0 K. It is strained to a common cell with at least six of its atoms to a layer, and never to a smaller one or a multiple of that, even where the two lattices match, so it usually meets the face at many different sites. The work of adhesion is the work to part them, or twice the metal's surface energy if that is less. The contact angle follows from it by the Young–Dupré equation.", "method": "r²SCAN+rVV10 with PAW at 450 eV, in the DFT code. The learned potential PET-MAD searched for the face's reconstruction and the film's placing, and DFT relaxed the lowest that it found, with the ceramic's lower half held and the film's outer layers rigid. There is no dipole correction. Each material's crystal and surface energy, and an insulator's band edges, were calculated once beforehand, and aren't among this design's timed runs.", "check_against_measurements": {"summary": "The work of adhesion was compared with published wetting, mostly read at second hand (Harding 1970, Ogino 1973, Li 1992, Gladkikh 2015, and others). Nearly all is of liquid drops, whose works were divided by 0.78, the median ratio of the liquids' measured tensions to the calculated surface energies. On 46 pairs, changes were 0.73 J/m² off, against 0.84 for predicting none, but changes of substrate alone were no better than predicting none, and Fe, Co and Ni on silica came out about 1 J/m² too low. So the least change is supported only for a change of metal. A single contact angle, fitted to all pairs, does better, at 0.60. Pairs that reacted in the laboratory were left out, though some are allowed here, such as Ti on MgO. The angle was not scored, and the height and the barrier are unchecked. Three pairs that were found later, on Y₂O₃ and BaTiO₃, were missed by 0.4 to 0.6 J/m², and leave those figures nearly as they are. Only 16 of the listed crystals were compared, so the rest are unchecked, as are films of Sb, Bi and compounds.", "properties": {"work of adhesion": {"bar": "missed, with an error in a change of 0.73 J/m² where at most 0.45 was allowed, and 73% of signs right where 80% were needed", "least_change_taken_as_resolved": "0.8 J/m²"}}, "failed": {"a work of adhesion's change between two substrates": "an error in a change of 0.68 J/m², against a bar of 0.45 and 0.60 for predicting no change"}}, "warnings": ["A barrier below about 1 eV may be no barrier at all, since r²SCAN's Fermi level stops near its own conduction edge, which lies up to 0.8 eV below HSE06's.", "There is no Hubbard U, and no spin unless the metal is a magnet, so electrons that pass to the oxide's cations are poorly described."], "work_of_adhesion_J_per_m2": 2.19, "work_to_part_J_per_m2": 2.19, "work_to_part_before_sides_relax_J_per_m2": 4.79, "work_to_part_by_PET_MAD_J_per_m2": 1.72, "given_back_as_sides_relax_J_per_m2": {"film": 0.18, "ceramic": 2.42}, "contact_angle_degrees": 111, "metal_surface_energy_J_per_m2": 3.37, "ceramic_surface_energy_mean_of_both_faces_J_per_m2": 1.41, "first_layer_above_highest_ceramic_atom_angstrom": 1.42, "first_layer_to_nearest_ceramic_atom": {"Mo–O": {"least_angstrom": 2.11, "mean_angstrom": 2.16, "film_atoms": 6, "film_atoms_near_the_least": 6, "near_means_within_angstrom": 0.35}, "Mo–Li": {"least_angstrom": 2.85, "mean_angstrom": 3.27, "film_atoms": 6, "film_atoms_near_the_least": 3, "near_means_within_angstrom": 0.35}, "Mo–Nb": {"least_angstrom": 2.67, "mean_angstrom": 3.06, "film_atoms": 6, "film_atoms_near_the_least": 3, "near_means_within_angstrom": 0.35}}, "in_the_top_angstrom_of_a_cell_of_the_bare_face": "3 O, 2 Li and 2 Nb", "area_angstrom2": 40.9, "film_principal_strains": [0.0381, -0.0607], "angle_as_laid_between_film_shortest_in_plane_bond_and_face_shortest_repeat_degrees": 0.0, "k_mesh": [5, 4, 1], "electron_barrier_with_HSE06_edges_eV": 0.94, "ceramic_HSE06_gap_on_its_mesh_eV": 5.07, "barrier_range_over_the_middle_atoms_eV": 1.21, "barrier_definition": "The bulk's HSE06 conduction edge, lined up on the electrostatic potential at the slab's middle atoms, less the slab's r²SCAN+rVV10 Fermi level. The range is the span of those atoms' line-ups. That span is between single sites of a thin, relaxed slab, and isn't the mean's error. In 173 test designs the innermost atoms alone moved the mean by at most about 0.25 eV.", "bulk_HSE06_and_r2SCAN_edges_seconds_on_16_CPUs": 8, "crystals": ["LiNbO₃ is indexed in R3c, with a = 5.114 Å, c = 13.845 Å, as DFT relaxed it. It started from the Crystallography Open Database's entry 2101175, which PET-MAD relaxed first."], "structure_relaxed_by_PET_MAD": {"cell_angstrom": [[0.515, 5.455, 0.0], [-7.495, 0.0, 0.0], [0.0, 0.0, 28.812]], "elements": ["O", "O", "O", "Li", "Li", "Nb", "Nb", "O", "O", "O", "O", "O", "O", "Li", "Li", "Nb", "Nb", "O", "O", "O", "O", "O", "O", "Li", "Li", "Nb", "Nb", "O", "O", "O", "O", "O", "O", "Li", "Li", "Nb", "Nb", "O", "O", "O", "Mo", "Mo", "Mo", "Mo", "Mo", "Mo", "Mo", "Mo", "Mo", "Mo", "Mo", "Mo", "Mo", "Mo", "Mo", "Mo", "Mo", "Mo", "Mo", "Mo", "Mo", "Mo", "Mo", "Mo"], "positions_angstrom": [[-4.633, 1.416, 5.5], [-1.121, 5.094, 5.59], [-6.816, 3.083, 5.725], [-7.357, 0.466, 6.167], [-3.502, 0.106, 6.216], [-1.088, 3.549, 6.498], [-5.017, 2.871, 6.416], [-3.074, 3.46, 6.51], [-5.31, 4.953, 7.259], [-0.881, 1.581, 7.388], [-0.586, 4.25, 8.132], [-5.418, 2.232, 8.112], [-3.365, 0.577, 8.302], [-3.597, 2.664, 9.195], [-7.146, 2.773, 9.07], [-5.379, 0.254, 8.887], [-1.577, 0.672, 8.903], [-7.087, 0.601, 9.646], [-1.732, 2.273, 9.888], [-4.318, 4.294, 9.973], [-4.602, 1.59, 10.595], [-1.416, 5.022, 10.636], [-6.83, 3.301, 10.915], [-7.588, 0.203, 11.555], [-3.11, 5.524, 11.375], [-1.32, 3.29, 11.585], [-5.074, 3.141, 11.507], [-3.119, 3.415, 12.179], [-5.379, 4.972, 12.56], [-0.804, 1.771, 12.702], [-0.662, 4.424, 13.138], [-5.443, 2.345, 13.298], [-3.341, 0.632, 13.286], [-3.449, 2.961, 13.984], [-7.158, 3.014, 13.906], [-5.094, 0.534, 13.93], [-1.55, 0.495, 14.25], [-7.101, 0.594, 15.103], [-1.975, 2.392, 15.174], [-4.304, 4.245, 15.197], [-2.903, 1.218, 16.639], [-2.538, 4.066, 16.472], [-5.224, 3.021, 16.655], [-7.736, 2.255, 16.572], [-5.416, 0.375, 16.576], [-7.536, 4.853, 16.63], [-1.737, 0.299, 18.804], [-1.476, 3.04, 18.82], [-4.078, 2.113, 18.833], [-6.656, 1.212, 18.863], [-3.789, 4.841, 18.833], [-6.378, 3.932, 18.834], [-2.902, 1.202, 21.089], [-2.644, 3.929, 21.089], [-5.228, 3.02, 21.089], [-7.812, 2.111, 21.089], [-5.486, 0.292, 21.089], [-7.555, 4.838, 21.089], [-1.738, 0.292, 23.312], [-1.481, 3.02, 23.312], [-4.065, 2.111, 23.312], [-6.649, 1.202, 23.312], [-3.807, 4.838, 23.312], [-6.392, 3.929, 23.312]]}, "structure_relaxed_by_DFT": {"cell_angstrom": [[0.515, 5.455, 0.0], [-7.495, 0.0, 0.0], [0.0, 0.0, 28.812]], "elements": ["O", "O", "O", "Li", "Li", "Nb", "Nb", "O", "O", "O", "O", "O", "O", "Li", "Li", "Nb", "Nb", "O", "O", "O", "O", "O", "O", "Li", "Li", "Nb", "Nb", "O", "O", "O", "O", "O", "O", "Li", "Li", "Nb", "Nb", "O", "O", "O", "Mo", "Mo", "Mo", "Mo", "Mo", "Mo", "Mo", "Mo", "Mo", "Mo", "Mo", "Mo", "Mo", "Mo", "Mo", "Mo", "Mo", "Mo", "Mo", "Mo", "Mo", "Mo", "Mo", "Mo"], "positions_angstrom": [[-4.633, 1.416, 5.5], [-1.121, 5.094, 5.59], [-6.816, 3.083, 5.725], [-7.357, 0.466, 6.167], [-3.502, 0.106, 6.216], [-1.088, 3.549, 6.498], [-5.017, 2.871, 6.416], [-3.074, 3.46, 6.51], [-5.31, 4.953, 7.259], [-0.881, 1.581, 7.388], [-0.586, 4.25, 8.132], [-5.418, 2.232, 8.112], [-3.365, 0.577, 8.302], [-3.597, 2.664, 9.195], [-7.146, 2.773, 9.07], [-5.379, 0.254, 8.887], [-1.577, 0.672, 8.903], [-7.087, 0.601, 9.646], [-1.732, 2.273, 9.888], [-4.318, 4.294, 9.973], [-4.606, 1.587, 10.556], [-1.399, 5.016, 10.585], [-6.82, 3.297, 10.894], [-7.572, 0.187, 11.586], [-3.074, 5.558, 11.318], [-1.305, 3.289, 11.614], [-5.081, 3.126, 11.526], [-3.111, 3.424, 12.16], [-5.371, 4.908, 12.566], [-0.779, 1.747, 12.648], [-0.641, 4.403, 13.106], [-5.422, 2.272, 13.268], [-3.286, 0.714, 13.158], [-3.456, 2.852, 13.916], [-7.135, 2.961, 13.855], [-4.987, 0.458, 13.908], [-1.558, 0.492, 14.257], [-7.112, 0.632, 15.031], [-1.978, 2.394, 15.103], [-4.347, 4.194, 15.125], [-2.914, 1.229, 16.596], [-2.603, 4.081, 16.369], [-5.26, 3.027, 16.629], [-7.806, 2.29, 16.548], [-5.429, 0.358, 16.537], [-7.529, 4.889, 16.583], [-1.756, 0.323, 18.745], [-1.495, 3.061, 18.759], [-4.089, 2.128, 18.77], [-6.682, 1.217, 18.808], [-3.825, 4.829, 18.785], [-6.404, 3.955, 18.784], [-2.928, 1.21, 21.018], [-2.671, 3.937, 21.018], [-5.255, 3.028, 21.018], [-7.839, 2.119, 21.018], [-5.513, 0.3, 21.018], [-7.582, 4.846, 21.018], [-1.765, 0.3, 23.241], [-1.508, 3.028, 23.241], [-4.092, 2.119, 23.241], [-6.676, 1.21, 23.241], [-3.834, 4.846, 23.241], [-6.418, 3.937, 23.241]]}, "run_times": ["search of a film's placings with PET-MAD (64 atoms): 59 s on 16 vCPUs (AMD EPYC).", "r²SCAN+rVV10 relaxation of a slab, 5 runs (24 to 64 atoms): 17 to 372 s each on 16 vCPUs (AMD EPYC).", "r²SCAN+rVV10 levels of a slab (64 atoms): 37 s on 16 vCPUs (AMD EPYC)."]}